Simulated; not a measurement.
{"material": "amorphous SiO₂/largely crystalline HfO₂ with an oxide layer of 50% Sc and 50% Te", "family": "dipole layers between amorphous silica and largely crystalline hafnia", "design": {"dopant": "Sc", "codopant": "Te", "share": 50}, "added_cations_1e14_per_cm2": {"Sc": 3.63, "Te": 3.63}, "method": "Learned potentials made this structure. NEP89 quenched the two films, and PET-MAD relaxed them, and then, with every mass set to 25 u, melted the middle of the stack at 5000 K, held it at 3200 K for 4.5 ps, cooled it to 1400 K in 9 ps and then to 100 K, and relaxed it. r²SCAN at 500 eV (PAW, Γ point, dipole correction) then relaxed it for up to 12 steps, towards 0.12 eV/Å. Atoms tagged 0 stayed where the potentials put them, and those tagged 2 moved as one body. The undoped stacks' and crystalline oxides' values were calculated beforehand in the DFT code, with the same PAW files. A threshold shift is the vacuum step of a blank, which is the same stack with a layer of HfO₂, less this stack's.", "check_against_measurements": "This method missed its check: for six elements, differences between mean shifts were 0.32 V off, where 0.25 was allowed and predicting no change gives 0.44. That supports a large change's direction, and not its size. The other quantities are unchecked. Measured with Sc alone, in other stacks: −0.05 V for a whole film of its oxide, with fixed charge taken out (Adachi et al., ECS Transactions 11(4), 157, 2007). No measured shift was compared for Te.", "limits": "There is no silicon channel, gate metal or fixed charge, and the layer was put at the interface by hand. The potentials have no explicit long-range electrostatics. PET-MAD's energies favour large dipoles more than r²SCAN's do, so it probably exaggerates differences between layers. The slab's free faces can set its gap. The melt's height is fixed by an assumed volume for each oxide, which the added thickness mostly repeats.", "note": "This is one small glass. Its step scatters from glass to glass by 0.6 to 1.2 V, depending on the layer, so only the mean of many is a prediction. A state's shares are as the DFT code divides it among the atoms, and another division would give other shares.", "zero_of_the_shifts": "The blank only adds HfO₂ to HfO₂, which should shift nothing, yet its vacuum step lies 0.26 ± 0.05 V from that of the stack with no layer, for an unknown cause. So the zero of these shifts is unsure by about that much, and those from the blank were mostly more negative than the measured ones.", "threshold_shift_of_all_cells_V": {"mean": -0.511, "standard_error": 0.065, "cells": 126, "mean_from_the_stack_with_no_layer": -0.248}, "r2SCAN": {"vacuum_step_hafnia_less_silica_eV": -1.828, "slab_gap_eV": 3.423, "highest_filled_state_shares": {"O": 0.78, "Si": 0.0, "Hf": 0.05, "Te": 0.17, "Sc": 0.0}, "lowest_empty_state_shares": {"O": 0.42, "Si": 0.01, "Hf": 0.1, "Te": 0.46, "Sc": 0.01}, "threshold_shift_V": 0.801, "largest_force_left_eV_per_angstrom": 0.051, "dopants": {"Sc": {"effective_coordination_number": 4.62, "oxygen_bond_angstrom": 2.052, "share_of_its_oxygens_on_Si": 0.53, "share_of_its_oxygens_on_Hf": 0.58}, "Te": {"effective_coordination_number": 3.32, "oxygen_bond_angstrom": 1.939, "share_of_its_oxygens_on_Si": 0.29, "share_of_its_oxygens_on_Hf": 0.64}}, "Si_O_Si_bridges": 40, "oxygens_on_one_Si": 16, "O_O_bonds": 0}, "structure_from_the_learned_potentials": {"cell_angstrom": [10.5, 10.5, 29.0], "elements": "O Si O Si O O O O O O Si O Si O O O O Si O Si O O O Si O O Si O O O O Si Si Si O O Si O Si O O O O O O O Si Si Si O Si O Si Si O Si O O O O Si O Si Si O O O O O O Si O O Hf O O O O O O O Hf O O Hf O O Hf Hf Hf Hf O O O O O Hf O O O O O Hf O Hf Hf Hf O Hf O Hf Hf O O O Hf O Hf Hf O O O O Hf O O O O O O Hf O O Hf O O Hf O O Hf Hf O O O O O Te O Te Sc O Sc O O O O Sc Te Sc O O O O O Te O", "tags": "1000110001011011010110111001100111110001110011100010011110000100000001001121121222111222111222112121122121211221121121122122122221122211211222111111111111111111111111", "positions_angstrom": [[1.192, 3.801, 9.323], [8.499, 0.38, 6.234], [6.005, 5.307, 7.826], [9.253, 5.872, 6.769], [3.37, 5.15, 15.767], [7.18, 3.603, 9.387], [2.183, 1.842, 8.015], [8.112, 10.235, 7.677], [0.698, 2.908, 6.094], [6.321, 9.005, 9.217], [9.8, 2.844, 6.942], [9.795, 5.352, 10.278], [1.013, 2.204, 9.071], [5.594, 0.103, 7.208], [2.588, 3.254, 19.225], [8.65, 3.922, 16.077], [1.512, 9.627, 7.684], [6.9, 8.455, 10.642], [10.091, 1.973, 8.278], [9.338, 6.814, 9.666], [4.67, 4.103, 9.912], [7.318, 10.379, 5.222], [6.625, 1.069, 9.462], [0.99, 1.95, 12.015], [5.726, 7.945, 11.717], [7.854, 5.862, 5.937], [1.434, 7.113, 5.92], [0.811, 3.599, 11.845], [2.709, 8.168, 9.637], [1.994, 0.681, 5.654], [9.397, 4.352, 7.308], [1.578, 7.559, 10.676], [8.922, 8.077, 15.03], [8.713, 2.107, 12.683], [10.198, 1.521, 12.904], [4.71, 10.249, 12.843], [5.011, 2.874, 6.019], [5.503, 6.865, 5.719], [4.252, 7.87, 5.727], [7.935, 7.217, 10.368], [3.703, 2.827, 12.086], [1.079, 1.406, 10.474], [9.069, 6.907, 8.033], [4.816, 9.271, 5.011], [0.069, 7.811, 10.095], [6.113, 10.477, 15.226], [4.891, 3.684, 11.496], [2.5, 8.381, 8.075], [2.096, 2.129, 6.41], [8.59, 2.023, 6.212], [2.261, 3.981, 15.358], [5.71, 4.23, 5.438], [5.738, 3.947, 8.703], [0.759, 4.677, 10.605], [2.026, 8.296, 12.005], [7.182, 2.291, 10.326], [1.76, 5.931, 10.848], [1.685, 7.072, 7.539], [0.053, 6.23, 5.801], [9.991, 10.393, 5.928], [1.025, 9.971, 6.153], [2.604, 8.311, 14.477], [6.66, 10.376, 8.39], [6.28, 5.552, 6.225], [3.852, 8.416, 7.194], [5.303, 1.534, 5.137], [3.381, 3.003, 5.985], [5.571, 2.79, 7.564], [1.128, 8.597, 5.325], [8.565, 3.604, 13.235], [5.718, 0.02, 5.585], [2.946, 6.941, 5.234], [7.759, 2.414, 19.653], [8.358, 9.155, 18.297], [6.382, 9.248, 22.169], [8.028, 5.145, 20.353], [5.531, 1.93, 16.869], [6.379, 4.001, 22.17], [6.554, 10.213, 18.156], [8.132, 3.675, 23.981], [8.132, 8.926, 23.982], [4.63, 5.115, 22.464], [5.857, 2.666, 14.467], [4.698, 8.473, 16.762], [9.623, 1.405, 19.815], [9.88, 9.249, 22.166], [1.138, 1.232, 23.929], [8.13, 10.364, 22.456], [3.877, 1.457, 13.571], [3.178, 1.458, 19.861], [7.958, 5.516, 16.981], [9.884, 1.274, 21.975], [4.632, 1.232, 23.928], [2.878, 4.002, 22.171], [7.613, 9.663, 11.424], [9.898, 0.148, 18.277], [4.632, 10.363, 22.457], [4.618, 0.049, 20.379], [1.129, 3.673, 23.989], [2.415, 8.305, 19.726], [6.249, 5.398, 15.319], [6.381, 6.525, 21.979], [2.88, 7.779, 23.561], [6.314, 4.574, 17.808], [2.88, 2.526, 23.556], [3.405, 7.23, 16.102], [9.881, 2.528, 23.557], [3.398, 2.943, 14.896], [9.531, 6.414, 19.73], [1.126, 8.926, 23.983], [1.131, 5.113, 22.464], [6.382, 0.882, 19.803], [1.668, 8.753, 16.756], [2.883, 1.279, 21.969], [10.151, 8.279, 19.207], [2.919, 6.427, 19.829], [4.626, 3.673, 23.985], [6.297, 4.141, 19.736], [1.276, 9.494, 18.717], [9.884, 3.998, 22.17], [8.124, 1.236, 23.926], [3.004, 6.441, 17.887], [1.137, 6.485, 23.933], [1.129, 10.365, 22.456], [9.68, 5.385, 18.066], [2.885, 6.529, 21.976], [2.879, 9.253, 22.174], [9.88, 6.524, 21.979], [8.132, 6.484, 23.934], [7.755, 1.069, 13.543], [4.63, 10.442, 16.823], [6.379, 1.275, 21.97], [4.632, 8.922, 23.982], [6.382, 7.776, 23.561], [3.335, 0.238, 15.315], [8.168, 10.365, 20.283], [9.881, 7.781, 23.558], [4.659, 5.287, 20.291], [7.919, 7.19, 18.478], [6.379, 2.527, 23.554], [8.133, 5.114, 22.461], [4.631, 6.482, 23.938], [1.06, 5.607, 20.216], [5.077, 2.486, 19.727], [8.567, 2.014, 11.066], [1.592, 3.133, 16.622], [7.057, 1.597, 15.493], [4.712, 7.165, 14.095], [1.198, 4.13, 18.244], [6.729, 9.789, 13.136], [7.671, 8.266, 14.036], [5.06, 3.836, 15.996], [2.064, 1.141, 12.928], [8.907, 6.447, 15.342], [6.16, 2.657, 11.54], [1.068, 4.571, 14.509], [3.859, 8.445, 12.647], [1.387, 9.642, 15.044], [9.602, 4.607, 14.536], [3.035, 0.315, 18.194], [1.19, 0.449, 20.218], [10.476, 2.937, 18.986], [5.108, 4.993, 12.461], [10.4, 8.447, 14.458], [6.23, 6.187, 13.518], [8.696, 8.929, 16.385]]}, "structure_after_r2SCAN": {"cell_angstrom": [10.5, 10.5, 29.0], "elements": "O Si O Si O O O O O O Si O Si O O O O Si O Si O O O Si O O Si O O O O Si Si Si O O Si O Si O O O O O O O Si Si Si O Si O Si Si O Si O O O O Si O Si Si O O O O O O Si O O Hf O O O O O O O Hf O O Hf O O Hf Hf Hf Hf O O O O O Hf O O O O O Hf O Hf Hf Hf O Hf O Hf Hf O O O Hf O Hf Hf O O O O Hf O O O O O O Hf O O Hf O O Hf O O Hf Hf O O O O O Te O Te Sc O Sc O O O O Sc Te Sc O O O O O Te O", "tags": "1000110001011011010110111001100111110001110011100010011110000100000001001121121222111222111222112121122121211221121121122122122221122211211222111111111111111111111111", "positions_angstrom": [[1.178, 3.827, 9.307], [8.499, 0.38, 6.234], [6.005, 5.307, 7.826], [9.253, 5.872, 6.769], [3.32, 5.395, 15.863], [7.172, 3.606, 9.4], [2.183, 1.842, 8.015], [8.112, 10.235, 7.677], [0.698, 2.908, 6.094], [6.317, 9.016, 9.223], [9.8, 2.844, 6.942], [9.783, 5.392, 10.273], [1.011, 2.227, 9.063], [5.594, 0.103, 7.208], [2.407, 3.641, 19.218], [8.587, 4.217, 16.083], [1.512, 9.627, 7.684], [6.89, 8.518, 10.666], [10.091, 1.973, 8.278], [9.331, 6.856, 9.666], [4.671, 4.148, 9.903], [7.318, 10.379, 5.222], [6.642, 1.072, 9.469], [0.993, 2.022, 12.011], [5.683, 8.015, 11.716], [7.854, 5.862, 5.937], [1.434, 7.113, 5.92], [0.82, 3.665, 11.841], [2.71, 8.193, 9.639], [1.994, 0.681, 5.654], [9.397, 4.352, 7.308], [1.57, 7.588, 10.665], [8.832, 8.374, 15.053], [8.738, 2.244, 12.725], [10.21, 1.611, 12.925], [4.674, 10.416, 12.865], [5.011, 2.874, 6.019], [5.503, 6.865, 5.719], [4.252, 7.87, 5.727], [7.955, 7.298, 10.41], [3.677, 3.001, 12.121], [1.075, 1.452, 10.482], [9.069, 6.907, 8.033], [4.816, 9.271, 5.011], [0.068, 7.848, 10.078], [5.99, 10.736, 15.246], [4.899, 3.777, 11.49], [2.5, 8.381, 8.075], [2.096, 2.129, 6.41], [8.59, 2.023, 6.212], [2.205, 4.254, 15.373], [5.71, 4.23, 5.438], [5.738, 3.947, 8.703], [0.75, 4.718, 10.582], [1.984, 8.322, 12.007], [7.163, 2.301, 10.347], [1.756, 5.965, 10.819], [1.685, 7.072, 7.539], [0.053, 6.23, 5.801], [9.991, 10.393, 5.928], [1.025, 9.971, 6.153], [2.505, 8.625, 14.485], [6.66, 10.376, 8.39], [6.28, 5.552, 6.225], [3.852, 8.416, 7.194], [5.303, 1.534, 5.137], [3.381, 3.003, 5.985], [5.571, 2.79, 7.564], [1.128, 8.597, 5.325], [8.623, 3.75, 13.253], [5.718, 0.02, 5.585], [2.946, 6.941, 5.234], [7.574, 2.789, 19.642], [8.186, 9.487, 18.28], [6.175, 9.658, 22.153], [7.819, 5.538, 20.344], [5.424, 2.201, 16.877], [6.173, 4.412, 22.154], [6.357, 10.519, 18.168], [7.926, 4.085, 23.965], [7.925, 9.337, 23.966], [4.423, 5.526, 22.448], [5.811, 2.868, 14.464], [4.513, 8.737, 16.758], [9.427, 1.768, 19.788], [9.674, 9.66, 22.15], [0.932, 1.643, 23.913], [7.924, 10.774, 22.44], [3.872, 1.65, 13.612], [2.98, 1.824, 19.84], [7.846, 5.802, 16.967], [9.677, 1.685, 21.959], [4.426, 1.643, 23.912], [2.671, 4.413, 22.155], [7.558, 9.757, 11.437], [9.694, 0.499, 18.266], [4.425, 10.773, 22.441], [4.428, 0.441, 20.367], [0.922, 4.083, 23.973], [2.222, 8.688, 19.715], [6.21, 5.614, 15.255], [6.174, 6.936, 21.963], [2.674, 8.189, 23.544], [6.168, 4.897, 17.784], [2.673, 2.936, 23.54], [3.237, 7.492, 16.094], [9.674, 2.939, 23.541], [3.327, 3.237, 14.839], [9.36, 6.763, 19.713], [0.92, 9.336, 23.967], [0.924, 5.524, 22.447], [6.191, 1.266, 19.781], [1.472, 9.128, 16.742], [2.676, 1.69, 21.953], [9.962, 8.638, 19.201], [2.711, 6.808, 19.812], [4.42, 4.083, 23.968], [6.095, 4.525, 19.723], [1.085, 9.858, 18.692], [9.677, 4.408, 22.154], [7.917, 1.646, 23.91], [2.681, 6.82, 17.86], [0.93, 6.896, 23.917], [0.923, 10.776, 22.44], [9.517, 5.684, 18.097], [2.679, 6.939, 21.96], [2.672, 9.664, 22.158], [9.674, 6.935, 21.963], [7.926, 6.895, 23.918], [7.756, 1.252, 13.617], [4.494, 10.717, 16.867], [6.172, 1.686, 21.954], [4.425, 9.333, 23.966], [6.175, 8.187, 23.545], [3.246, 0.537, 15.338], [7.964, 10.743, 20.274], [9.674, 8.192, 23.542], [4.467, 5.683, 20.263], [7.765, 7.52, 18.427], [6.172, 2.938, 23.538], [7.926, 5.525, 22.445], [4.424, 6.893, 23.922], [0.874, 5.976, 20.194], [4.879, 2.868, 19.709], [8.543, 2.082, 11.12], [1.518, 3.386, 16.614], [6.974, 1.818, 15.528], [4.614, 7.304, 14.042], [1.036, 4.436, 18.172], [6.686, 10.027, 13.138], [7.577, 8.507, 14.055], [5.001, 4.098, 15.971], [2.086, 1.234, 12.918], [8.854, 6.753, 15.394], [6.111, 2.674, 11.542], [1.012, 4.919, 14.567], [3.799, 8.618, 12.637], [1.277, 9.959, 15.006], [9.535, 4.892, 14.541], [2.874, 0.659, 18.188], [1.0, 0.82, 20.198], [10.329, 3.236, 18.908], [5.181, 5.112, 12.407], [10.299, 8.759, 14.461], [6.168, 6.397, 13.447], [8.57, 9.272, 16.373]]}, "run_times": ["melt and quench of 2 cells with the learned potential PET-MAD, 64 runs (166 atoms): 2,055 to 4,814 s each on 4 vCPUs (AMD EPYC, Intel Xeon).", "r²SCAN relaxation, 128 runs (166 atoms): 116 to 928 s each on 16 vCPUs (AMD EPYC, Intel Xeon).", "HSE06 single point, 4 runs (166 atoms): 445 to 542 s each on 16 vCPUs (AMD EPYC)."]}